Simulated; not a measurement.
{"formula": "(NH4)2Fe(C2O4)Cl3·2H2O", "space_group": "P2_1/m", "property": "magnetic ground state among collinear orders", "method": {"name": "r²SCAN+U+rVV10 (U = 2.5 eV on Fe)", "program": "dft", "known_error": "On oxides and halides with a U in our tests, it told rightly whether a magnet has a net moment or is an antiferromagnet in 158 of 184, missed measured ordered moments by 0.3 μB on average, and gave an order to 10 of 11 that really have none. Its competing phases and elements may have used any of our builds. Put on one zero, their energies agreed within 0.13 meV per atom in nine of ten, but about one magnetic run in fifty ended in another state."}, "notes": ["The moments are spins alone, and a site's is that within a sphere whose radius is about 0.4 of its atom's shortest bond.", "A label such as O3 counts that element's sites, in the structure's order.", "In our tests on oxides, the gap in r²SCAN with a U missed measured ones by 0.5 eV on average, and was about as often too wide as too narrow."], "caution": "Some of these results are doubtful; see the notes after them.", "structure": {"cell": {"a": 8.801, "b": 7.416, "c": 9.122, "beta": 100.65}, "sites": [["N", "2e", 0.1567, 0.25, 0.4097], ["N", "2e", 0.5438, 0.25, 0.0734], ["H", "2e", 0.0662, 0.25, 0.4666], ["H", "2e", 0.2665, 0.25, 0.4789], ["H", "2e", 0.4655, 0.25, 0.6738], ["H", "2e", 0.5472, 0.25, 0.5381], ["H", "2e", 0.4491, 0.25, 0.1233], ["H", "2e", 0.5056, 0.25, 0.9606], ["H", "4f", 0.0654, 0.6407, 0.9009], ["H", "4f", -0.1517, 0.6382, 0.6569], ["H", "4f", 0.3919, 0.6351, 0.8934], ["Fe", "2e", 0.8802, 0.25, 0.8081], ["C", "4f", 0.1944, 0.1457, 0.8165], ["O", "2e", 0.4466, 0.25, 0.5663], ["O", "2e", 0.9439, 0.25, 0.0407], ["O", "4f", 0.062, 0.0718, 0.8133], ["O", "4f", 0.3183, 0.0679, 0.8213], ["Cl", "2e", 0.8355, 0.25, 0.5433], ["Cl", "4f", 0.2856, 0.5125, 0.1769]], "relaxed_in": "r²SCAN+U+rVV10 (U = 2.5 eV on Fe)", "starting_structure": "a measured one from the Crystallography Open Database"}, "values": {"magnetic_order": "antiferromagnetic", "kind_of_order_is_decided_in_this_method": true, "net_moment_μB_per_formula_unit": 0.0, "site_moments_μB": {"Fe": [3.99, -3.99], "O3": [0.06, -0.06], "Cl1": [0.1, -0.1], "Cl2": [0.11, -0.11]}, "list_of_orders": [{"order": "the ground state's order (spins opposed in all of the Fe–Fe pairs at 5.27 Å, all at 7.36 Å and all at 8.73 Å)", "energy_meV_per_magnetic_atom": -1.3}, {"order": "spins opposed in half of the Fe–Fe pairs at 5.27 Å, half at 7.36 Å and half at 8.73 Å", "energy_meV_per_magnetic_atom": -1.3}, {"order": "spins opposed in all of the Fe–Fe pairs at 5.27 Å, all at 7.36 Å and none at 8.73 Å", "energy_meV_per_magnetic_atom": -1.3}, {"order": "spins opposed in all of the Fe–Fe pairs at 5.27 Å, none at 7.36 Å and none at 8.73 Å", "energy_meV_per_magnetic_atom": -1.2}, {"order": "parallel spins", "energy_meV_per_magnetic_atom": 0}]}, "ground_state": {"method": "r²SCAN+U+rVV10", "program": "dft", "energy_above_hull_meV_per_atom": 59}, "notes_on_the_results": {"notes": ["By their coarse meshes of k-points, the list's energies can be several meV off.", "The crystal's relaxation moved far from the starting structure.", "Spins are opposed in all of the Fe–Fe pairs at 5.27 Å and in all at 7.36 Å. The spins form alternating (010) layers, 3.7 Å apart.", "This is the lowest state found from 15 collinear starts. The list's distances and energies, per Fe, are from rougher runs with fewer k-points, on the structure relaxed from parallel spins. With the full k-points, and relaxed only where that promised a gain, this state lies 1.3 meV per Fe below parallel spins. Relaxing this order promised next to no gain, so its structure is the one to which the parallel start relaxed. The list leaves out further states, from −1.2 up."]}}